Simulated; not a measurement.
{"material": "A free film of tetragonal (P4₂/nmc) ZrO2 with (001) faces, 4 layers of cations thick, at its crystal's own lattice, with 2 × (O replaced by 2 F) on each face of the cell", "series": ["A free film of tetragonal (P4₂/nmc) ZrO2 with (001) faces, 4 layers of cations thick, at its crystal's own lattice, with both faces ended alike. What changes is the ending.", "A free film of tetragonal (P4₂/nmc) ZrO2 with (001) faces, at its crystal's own lattice, with 2 × (O replaced by 2 F) on each face of the cell. What changes is the thickness.", "A free film of a compound in the phase tetragonal (P4₂/nmc) with (001) faces, 4 layers of cations thick, at its crystal's own lattice, with 2 × (O replaced by 2 F) on each face of the cell. What changes is the compound.", "A free film of ZrO2 with faces that come from the fluorite cube's {100}, 4 layers of cations thick, at its crystal's own lattice, with 2 × (O replaced by 2 F) on each face of the cell. What changes is the phase and its face."], "method": "Plane-wave PAW DFT in VASP 6.6.1, with static nuclei and a 600 eV cutoff, on a neutral periodic film of Zr8O12F8 with 14 Å of vacuum and a dipole correction. It was cut from the crystal's r²SCAN+rVV10 structure (indexed on a cell of 3.595, 3.595 and 5.204 Å at 90.0°, 90.0° and 90.0°), with a face of 5.084 × 5.084 Å at 90.0°. Energies are on a 2×2 k-mesh that is shifted off Γ. Levels are on a 2×2 one with Γ, which can miss a band's edge, and so are HSE06's energies, as differences from r²SCAN+rVV10's. One-shot HSE06 is HSE06's energy and levels on r²SCAN+rVV10's orbitals, without self-consistency. There is no vibrational energy, substrate or electrode. The learned potential PET-MAD, with an electrostatic term of ours, relaxed 519 arrangements of a face on 1 cut of the crystal, with the inside held, and then 66 whole films. It also relaxed 2 starts made from the forms that like films take at another thickness or strain, in a smaller cell or in a like compound. With steps from PET-MAD, r²SCAN+rVV10 relaxed 3 structures, and this is the lowest. The others ended +0.07 and +0.08 eV from it. One that only DFT keeps may have little or no barrier against leaving its phase. No larger cell was searched, and no other phase unless this film or a like one fell into it. Every atom was free, with no symmetry. The other functionals' values are single points on that structure and on its crystal's. By our own marks, a film keeps its phase if at most a twentieth of its middle layers' bonds break, as few are new, and as vectors they lie within 0.3 Å of the crystal's on average, and keep 40% of the differences between their lengths. A bond that moves by over 1.2 Å counts as broken.", "known_errors": ["We have no measured energy for this sort of ending.", "The crystals' ionisation energies in HSE06, one-shot or self-consistent, against 9 from photoemission on oxides and GaN: 7% off on average (our mark is 10%), and 3 are too large in size; the changes between them are 71% off (mark 50%), and 24 of 27 go the right way. This missed our marks.", "A search with twice the effort, from another seed, found a lower form, by over 0.02 J/m², in 3 of 34 films with an ending or moved ions that keep their phase. The largest gain was 0.09 J/m², or 8% of their mean surface energy.", "The records give the forms so found, but a film with no such start may have missed as much.", "In PBEsol, Quantum ESPRESSO's energies for each area differ from VASP's by 1.1% on average, in 82 of our bare films.", "On average over the 319 of our bare ZrO2 films that had both, one-shot HSE06 differs from self-consistent HSE06 by 0.2% in the energy for each area, +0.05 eV (+0.6%) in the ionisation energy and +0.12 eV (+2.4%) in the gap."], "doubts": ["Some of these results are doubtful; see the notes after them."], "thickness_at_the_crystal's_density_nm": 1.04, "r²SCAN+rVV10_phase": "Of the 48 bonds that its middle has as cut, it has broken 8, and it has made 0 new. As vectors they lie 0.66 Å from the crystal's, and have 0% of the differences between their lengths. The coordination there is 6.8. So it has left its phase, as it was cut. Of the compound's crystals that we calculated, each turned and strained to fit, the nearest to its middle is polar orthorhombic (Pca2₁), with the atoms a root-mean-square 0.09 Å off, and the next is non-polar orthorhombic (Pbcn), at 0.31 Å.", "energies": {"about": "The film's energy over that of its crystal and the gases, for the area of its two faces, so it's their mean. The cell takes up 8 HF and gives off 4 H2O, as free molecules at 0 K.", "excess_energy_J_per_m2": {"r²SCAN+rVV10": -1.322, "r²SCAN": -1.45, "PBEsol": -1.227, "LDA": -1.429, "one-shot HSE06": -1.324, "HSE06": -1.325}, "the_compound's_usual_phase": "monoclinic (P2₁/c)", "the_film's_energy_over_that_phase's_crystal_and_the_gases_meV_per_cation": {"r²SCAN+rVV10": -472.1, "r²SCAN": -505.0, "PBEsol": -416.2, "LDA": -521.4, "one-shot HSE06": -437.2, "HSE06": -439.1}, "its_own_crystal's_part_of_that_meV_per_cation": {"r²SCAN+rVV10": 60.9, "r²SCAN": 79.8, "PBEsol": 78.7, "LDA": 54.7, "one-shot HSE06": 96.6, "HSE06": 95.3}, "coverage": "7.74 × (O replaced by 2 F) per nm²", "energy_of_the_change_from_the_bare_film_eV": {"for": "each (O replaced by 2 F)", "r²SCAN+rVV10": -2.38, "r²SCAN": -2.274, "PBEsol": -2.069, "LDA": -2.479, "one-shot HSE06": -2.079, "HSE06": -2.084, "methods_agree_on_the_sign": "yes"}}, "r²SCAN+rVV10_stress": {"about": "The film's stress beyond its crystal's, as the mean of its two faces. It's positive where a face would shrink, and x is along the cell's first axis.", "excess_stress_N_per_m": {"xx": -0.78, "yy": -5.93, "xy": -0.01}}, "levels_eV": {"the_top's_vacuum_over_the_bottom's": {"r²SCAN+rVV10": 0.0, "r²SCAN": 0.0, "PBEsol": 0.0, "LDA": 0.0, "HSE06": 0.0}, "about_the_edges": "Against the vacuum beside each face. The film's own edges are its last filled and first empty levels, wherever in the film they lie.", "the_film's_own_edges": {"r²SCAN+rVV10": {"top": {"ionisation_energy": 8.03, "electron_affinity": 3.65}, "bottom": {"ionisation_energy": 8.03, "electron_affinity": 3.65}, "gap": 4.38}, "one-shot HSE06": {"top": {"ionisation_energy": 8.79, "electron_affinity": 3.16}, "bottom": {"ionisation_energy": 8.79, "electron_affinity": 3.16}, "gap": 5.63}, "HSE06": {"top": {"ionisation_energy": 8.83, "electron_affinity": 3.28}, "bottom": {"ionisation_energy": 8.83, "electron_affinity": 3.28}, "gap": 5.55}}}, "r²SCAN+rVV10_structure": {"about": "Coordinations are Hoppe's effective ones, with their weighted bond lengths. An anion's charge is Bader's, with its hydrogens'. A face's anions are those down to 1.2 Å under its outer layer of cations.", "space_group_within_0.05_A": "Pca2_1", "its_cut_leaves_two_like_faces": true, "the_crystal": {"coordination": 6.7, "bond_A": 2.156, "bader_charge_e": 2.69, "anions": ["8 O on 4 cations at 2.23 Å, -1.34 e"]}, "layers_of_cations_from_the_top": {"coordination": [6.9, 6.8, 6.8, 6.9], "bond_A": [2.097, 2.139, 2.139, 2.097], "bader_charge_e": [2.79, 2.69, 2.69, 2.79]}, "spacings_between_them_A": [2.72, 2.438, 2.72], "their_changes_from_the_crystal's_percent": [4.5, -6.3, 4.5], "each_face's_anions_and_any_foreign_ones_inside": {"top": ["4 F on 2 cations at 2.11 Å, -0.74 e", "2 O on 3 cations at 2.10 Å, -1.32 e"], "bottom": ["4 F on 2 cations at 2.11 Å, -0.74 e", "2 O on 3 cations at 2.10 Å, -1.32 e"]}, "cell_A": [[5.084, 0.0, 0.0], [0.0, 5.084, 0.0], [0.0, 0.0, 24.3]], "fractional_positions": {"F": "0.6806 0.1871 0.7109; 0.1806 0.3104 0.7109; 0.7718 0.7068 0.6970; 0.2718 0.7906 0.6970; 0.2718 0.2908 0.3030; 0.7719 0.2065 0.3030; 0.1802 0.8105 0.2891; 0.6801 0.6867 0.2891", "Zr": "0.9772 0.0276 0.6621; 0.4773 0.4700 0.6621; 0.4858 0.9758 0.5502; 0.9858 0.5218 0.5501; 0.9857 0.0218 0.4498; 0.4857 0.4758 0.4498; 0.4770 0.9699 0.3379; 0.9770 0.5274 0.3379", "O": "0.3158 0.1464 0.6179; 0.8158 0.3511 0.6179; 0.8370 0.8589 0.5923; 0.3371 0.6385 0.5923; 0.2422 0.2697 0.5065; 0.7422 0.2278 0.5065; 0.2421 0.7698 0.4935; 0.7422 0.7278 0.4935; 0.3367 0.1387 0.4076; 0.8366 0.3587 0.4076; 0.8153 0.8508 0.3821; 0.3153 0.6465 0.3821"}}, "notes_on_the_results": {"doubts": ["This film has left the phase that it was cut from, so its values are those of what it became, and its energy for each area isn't that phase's surface energy. "]}, "run_times": ["a crystal's r²SCAN+rVV10 relaxation in VASP, with steps from PET-MAD, 10 runs (12 to 24 atoms): 274 to 1,537 s each on 16 vCPUs (AMD EPYC, Intel Xeon).", "a search of the faces with the learned potential PET-MAD, 5 runs (24 to 28 atoms): 124 to 249 s each on 16 vCPUs (AMD EPYC, Intel Xeon).", "a film's r²SCAN+rVV10 relaxation in VASP, with steps from PET-MAD, 4 runs (24 to 28 atoms): 290 to 868 s each on 16 vCPUs (AMD EPYC).", "relaxations with the learned potential PET-MAD, 4 runs (24 to 28 atoms): 25 to 42 s each on 8 vCPUs (AMD EPYC, Intel Xeon).", "a film's single points in VASP, in r²SCAN+rVV10, r²SCAN, PBEsol and the LDA, with Bader's charges by critic2, 2 runs (24 to 28 atoms): 361 to 389 s each on 16 vCPUs (Intel Xeon).", "a film's one-shot HSE06 single point in VASP, after one in r²SCAN+rVV10, 2 runs (24 to 28 atoms): 217 to 246 s each on 16 vCPUs (AMD EPYC).", "a film's HSE06 single point in VASP, after one in r²SCAN+rVV10, 2 runs (24 to 28 atoms): 1,175 to 1,679 s each on 16 vCPUs (AMD EPYC, Intel Xeon).", "a crystal's single points in VASP, in r²SCAN+rVV10, r²SCAN, PBEsol and the LDA, with Bader's charges by critic2 (12 atoms): 151 s on 8 vCPUs (AMD EPYC).", "a crystal's one-shot HSE06 single point in VASP, after one in r²SCAN+rVV10, 3 runs (12 atoms): 97 to 197 s each on 8 vCPUs (AMD EPYC).", "a crystal's HSE06 single point in VASP, after one in r²SCAN+rVV10 (12 atoms): 714 s on 16 vCPUs (AMD EPYC).", "a crystal's single points in VASP, in r²SCAN+rVV10, r²SCAN, PBEsol and the LDA, with Bader's charges by critic2, 2 runs (12 atoms): 155 to 179 s each on 16 vCPUs (AMD EPYC).", "a crystal's HSE06 single point in VASP, after one in r²SCAN+rVV10, 2 runs (12 atoms): 952 to 1,148 s each on 32 vCPUs (AMD EPYC).", "a crystal's r²SCAN+rVV10 relaxation in VASP, with steps from PET-MAD, 2 runs (12 atoms): 330 to 446 s each on 8 vCPUs (Intel Xeon).", "a molecule's r²SCAN+rVV10 relaxation in VASP, and its single points in the other functionals, 2 runs (2 to 3 atoms): 457 to 496 s each on 16 vCPUs (AMD EPYC)."]}